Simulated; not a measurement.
{"formula": "Au4InGa2", "space_group": "R-3m", "property": "optical response and colour of a metal", "method": {"name": "r²SCAN", "program": "dft", "known_error": "In our tests on 21 metals, its reflectance near 633 nm missed the measured one by 4 percentage points in the median, but by 19 to 28 in copper, TiN and AuAl₂, and in an earlier test by 38 in VN."}, "notes": ["The spectrum is that of independent particles, without local fields or spin–orbit coupling. The free electrons' damping isn't calculated, but taken as 0.1 eV. The transitions between bands are smeared by 0.1 eV, and their lifetimes, which would smooth peaks and dips, are left out.", "A reflectance is a flat surface's at normal incidence, and the colour is that of its mirror reflection in daylight. They and ε are means over polarisations. The film is free-standing and has that mean ε, and the sunlight is AM1.5G. The sphere is far smaller than the wavelength, and a value for a range is a mean over photon energy.", "r²SCAN puts the filled d bands of Au too high, so any transitions from them begin too low, in a true metal by some tenths of an eV.", "The lowest plasmon is taken as the first energy at which ε₁ rises through zero with an ε₂ under 2, or under 5 if that zero is sharp."], "structure": {"cell": {"a": 4.247, "c": 27.454}, "sites": [["Au", "6c", 0, 0, 0.1056], ["Au", "6c", 0, 0, 0.3863], ["In", "3a", 0, 0, 0], ["Ga", "6c", 0, 0, 0.2015]], "relaxed_in": "r²SCAN", "starting_structure": "a calculated one from the Alexandria database"}, "values": {"unscreened_plasma_energy_of_free_electrons_eV": 7.31, "least_unscreened_plasma_energy_over_polarisations_eV": 6.78, "polarisation_of_plasmon_and_onset": "across c", "lowest_plasmon_eV": null, "interband_onset_eV": null, "reflectance_percent": {"450 nm": 81, "550 nm": 79, "633 nm": 80, "650 nm": 80}, "permittivity_at_633_nm": {"ε1": -23, "ε2": 16}, "interband_ε2": {"0.5 eV": 80, "0.75 eV": 73, "1 eV": 59, "1.25 eV": 33, "1.5 eV": 22, "2 eV": 15, "3 eV": 4.4, "5 eV": 3.8}, "plasmonic_quality_−ε1/ε2_at_633_nm": 1.4, "colour_CIELAB": {"L*": 91, "a*": 1, "b*": -1, "C*": 1}, "sunlight_absorbed_by_an_opaque_piece_percent": 17, "daylight_through_a_10_nm_film_percent": 22, "width_of_hyperbolic_range_eV": 0.0, "absorption_of_a_small_sphere_in_water_um2_per_um3": {"400 to 700 nm": 11, "700 to 1350 nm": 1.9}, "mean_interband_ε2_from_800_to_2500_nm": 52}, "ground_state": {"method": "r²SCAN", "program": "dft", "energy_above_hull_meV_per_atom": 71, "magnetic_order": "none"}, "notes_on_the_results": {"notes": ["The free electrons' plasma energy is 7.31 eV (7.6 across c and 6.8 along c). The plasmon is given for light polarised across c, where the crystal conducts best. That polarisation's ε₁ first rises through zero at 9.21 eV, but with an ε₂ of 2.0 that is too damped to count as a plasmon. With such a loss a zero counts only if its width is under a fifth of its energy, and this one's width is more than that energy. That polarisation has no plasmon up to 22 eV.", "Up to 8 eV, the mean ε₂ of the transitions between bands has a local peak of 4.2 at 4.2 eV. For light polarised across c, the ε₂ of the transitions between bands is already over 1 at 0.3 eV, the lowest energy that is looked at, so no onset is given.", "The absorption of a small sphere of it in water has no strong, clear peak between 0.5 and 5 eV, but rises to 124 μm² per μm³ by 5 eV. The sphere's plasmon needs ε₁ near −3.5 and a small ε₂."]}, "run_times": {"this_property": ["r²SCAN single point with independent-particle optics (7 atoms, 400 k-points, 102 bands, k·p interpolation between the k-points): 63 s on 4 vCPUs (AMD EPYC)."]}}